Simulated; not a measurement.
{"formula": "Ca4FeGa3O10", "space_group": "P2_1/c", "property": "electric field gradients and quadrupole couplings", "method": {"name": "r²SCAN+U (U = 2.5 eV on Fe)", "program": "dft", "known_error": "In our tests on 74 crystals, none a known magnet or with a U, 83 quadrupole couplings lay typically 10% from the measured ones, but small ones can be far off, and in four salts with nearly degenerate d orbitals Fe's Mössbauer splittings were mostly 1.6 to 3 times too large."}, "notes": ["The gradients are for atoms at rest. Vzz is the tensor's principal value of largest size. A coupling is the size of eQVzz/h, for the isotope's tabulated quadrupole moment Q (Stone, IAEA, INDC(NDS)-0833, 2021). A site's number counts its element's sites in the structure's order.", "The gradients are those of the magnetic state, whose order, uneven filling of the orbitals or slight distortion can give a site a gradient or an asymmetry that the structure's symmetry forbids. Where it makes a site's atoms differ, the largest is given. An NQR line leaves out the hyperfine field of that order, which would split it.", "The remaining notes are on the crystal's structure and ground state.", "In our tests on oxides, the gap in r²SCAN with a U missed measured ones by 0.5 eV on average, and was about as often too wide as too narrow.", "r²SCAN+U can choose the wrong magnetic order, or give one to a crystal that really has none."], "structure": {"cell": {"a": 5.596, "b": 5.384, "c": 15.632, "beta": 110.94}, "sites": [["Ca", "4e", 0.0823, 0.0198, 0.6082], ["Ca", "4e", 0.3664, 0.0199, 0.892], ["Fe", "2a", 0, 0, 0], ["Ga", "2d", 0.5, 0, 0.5], ["Ga", "4e", 0.3192, 0.5487, 0.7505], ["O", "4e", 0.0678, 0.0306, 0.1426], ["O", "4e", 0.2542, 0.7351, 0.0157], ["O", "4e", 0.2841, 0.0302, 0.3585], ["O", "4e", 0.2831, 0.2391, 0.0161], ["O", "4e", 0.3779, 0.6042, 0.25]], "relaxed_in": "r²SCAN+U (U = 2.5 eV on Fe)", "starting_structure": "a calculated one from the Materials Project"}, "values": {"sites": {"Ca1": {"Vzz_1e21_V_per_m2": 2.87, "asymmetry": 0.48, "isotope": "43Ca", "quadrupole_coupling_size_MHz": 2.83, "highest_NQR_line_MHz": 0.592}, "Ca2": {"Vzz_1e21_V_per_m2": 2.78, "asymmetry": 0.44, "isotope": "43Ca", "quadrupole_coupling_size_MHz": 2.74, "highest_NQR_line_MHz": 0.576}, "Fe": {"Vzz_1e21_V_per_m2": 7.16, "asymmetry": 0.38}, "Ga1": {"Vzz_1e21_V_per_m2": 8.56, "asymmetry": 0.25, "Vzz_axis": "towards a neighbouring O", "isotope": "69Ga", "quadrupole_coupling_size_MHz": 35.4, "highest_NQR_line_MHz": 17.9}, "Ga2": {"Vzz_1e21_V_per_m2": -7.45, "asymmetry": 0.26, "Vzz_axis": "at 29° to its shortest bond (to O)", "isotope": "69Ga", "quadrupole_coupling_size_MHz": 30.8, "highest_NQR_line_MHz": 15.6}, "O1": {"Vzz_1e21_V_per_m2": 7.19, "asymmetry": 0.25, "isotope": "17O", "quadrupole_coupling_size_MHz": 4.45, "highest_NQR_line_MHz": 1.32}, "O2": {"Vzz_1e21_V_per_m2": 5.88, "asymmetry": 0.14, "isotope": "17O", "quadrupole_coupling_size_MHz": 3.64, "highest_NQR_line_MHz": 1.09}, "O3": {"Vzz_1e21_V_per_m2": 7.59, "asymmetry": 0.25, "isotope": "17O", "quadrupole_coupling_size_MHz": 4.7, "highest_NQR_line_MHz": 1.39}, "O4": {"Vzz_1e21_V_per_m2": 6.01, "asymmetry": 0.15, "isotope": "17O", "quadrupole_coupling_size_MHz": 3.72, "highest_NQR_line_MHz": 1.11}, "O5": {"Vzz_1e21_V_per_m2": 7.25, "asymmetry": 0.63, "isotope": "17O", "quadrupole_coupling_size_MHz": 4.49, "highest_NQR_line_MHz": 1.26}}}, "ground_state": {"method": "r²SCAN+U", "program": "dft", "energy_above_hull_meV_per_atom": 8, "magnetic_order": "antiferromagnetic"}, "notes_on_the_results": {"notes": ["By Löwdin's projections, Ga1's p orbital along the axis of Vzz holds 0.45 electrons, and the two across it 0.47 each on average; Ga2's p orbital along the axis of Vzz holds 0.47 electrons, and the two across it 0.43 each on average. These counts move charge from anions to cations, so they compare only between sites with like neighbours, and to about 0.03 electron. In our tests an imbalance of under 0.2 electron followed the gradient poorly."]}, "run_times": {"this_property": ["r²SCAN+U single point with electric field gradients (72 atoms, 48 k-points, spin-polarised): 2.2 min on 16 vCPUs (AMD EPYC).", "r²SCAN+U single point (72 atoms, 48 k-points, spin-polarised): 4.0 min on 16 vCPUs (AMD EPYC).", "Together these used 1.7 vCPU-hours."]}}